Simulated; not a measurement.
{"formula": "Sr6Mg23", "space_group": "Fm-3m", "property": "Raman spectrum", "method": {"name": "harmonic modes at Γ, from force constants by perturbation theory in r²SCAN", "program": "The DFT code, with our own scripts for the modes and their symmetries", "known_error": "In our tests on 8 metals, half of 23 measured Raman lines were met within 2.1%, but three were 13 to 15% off."}, "notes": ["The lines' areas aren't calculated.", "The k-points can move a metal's low modes far: in our tests a denser mesh raised one by half in one metal, and made a large imaginary one real in another."], "caution": "Some of these results are doubtful; see the notes after them.", "values": {"lines_allowed_by_symmetry": 11, "strongest_line_cm-1": null, "strongest_line_percent_of_area": null, "strongest_line_efficiency_1e-9_per_cm_per_sr": null, "total_efficiency_1e-9_per_cm_per_sr": null, "lines": [{"frequency_cm-1": 52, "symmetry": "Eg", "kinetic_energy_and_motion": "Sr 90%"}, {"frequency_cm-1": 80, "symmetry": "A1g", "kinetic_energy_and_motion": "Sr 99%"}, {"frequency_cm-1": 88, "symmetry": "T2g", "kinetic_energy_and_motion": "Sr 82%, Mg 18%"}, {"frequency_cm-1": 141, "symmetry": "T2g", "kinetic_energy_and_motion": "Mg 86%"}, {"frequency_cm-1": 160, "symmetry": "T2g", "kinetic_energy_and_motion": "Mg 98%"}, {"frequency_cm-1": 161, "symmetry": "Eg", "kinetic_energy_and_motion": "Mg 90%"}, {"frequency_cm-1": 168, "symmetry": "T2g", "kinetic_energy_and_motion": "Mg 99%"}, {"frequency_cm-1": 177, "symmetry": "A1g", "kinetic_energy_and_motion": "Mg 99%"}, {"frequency_cm-1": 205, "symmetry": "A1g", "kinetic_energy_and_motion": "Mg 100%"}, {"frequency_cm-1": 211, "symmetry": "Eg", "kinetic_energy_and_motion": "Mg 100%"}, {"frequency_cm-1": 223, "symmetry": "T2g", "kinetic_energy_and_motion": "Mg 100%"}], "optical_modes_by_where_symmetry_allows_them": {"Raman": "3A1g + 3Eg + 5T2g", "infrared": "9T1u", "neither Raman nor infrared": "3A2u + 3Eu + 3T1g + 5T2u"}}, "structure": {"cell": {"a": 14.894}, "sites": [["Sr", "24e", 0.2926, 0, 0], ["Mg", "4a", 0, 0, 0], ["Mg", "24d", 0, 0.25, 0.25], ["Mg", "32f", 0.1223, 0.1223, 0.1223], ["Mg", "32f", 0.3248, 0.3248, 0.3248]], "relaxed_in": "r²SCAN", "starting_structure": "a calculated one from the Materials Project"}, "ground_state": {"method": "r²SCAN", "program": "dft", "energy_above_hull_meV_per_atom": 0, "magnetic_order": "none"}, "notes_on_the_results": {"notes": ["In r²SCAN the crystal has no gap, so any laser would be in resonance.", "A separate calculation of its harmonic spectrum, by frozen waves, found no imaginary mode at its own wavevectors."]}, "run_times": {"this_property": ["r²SCAN DFPT Γ-point phonons with their ground state (29 atoms, 5×5×5 k-mesh): 63 min on 16 vCPUs (Intel Xeon)."]}}